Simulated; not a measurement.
{"formula": "NaBi", "space_group": "P4/mmm", "property": "electron–phonon coupling and superconductivity", "method": {"name": "Harmonic phonons and their coupling to the electrons by linear response in PBEsol, with spin–orbit coupling, and then the isotropic Eliashberg equations, with an assumed μ* of 0.13, the conventional value (arXiv:cond-mat/9604124), which we take at the phonons' root mean square energy", "program": "dft", "known_error": "In our tests on 11 heavy superconductors it gave 0.4 to 3.4 times the measured transition temperatures, and typically 0.8 times."}, "notes": ["The mesh of phonons stands for a supercell 14 Å wide. The electrons' smearing of 0.4 eV, with which the phonons were calculated, can hide a weak charge-density wave. For the sums over the Fermi surface, the phonons and their coupling were interpolated onto a much denser mesh.", "Our own script gets the gap at 0 K, which is Δ and not 2Δ, from the isotropic transition by Mitrović's fit, the coherence length from that gap, and the penetration depth from λ and the plasma energy, as means over directions for a crystal without defects.", "It's in PBEsol since we don't run r²SCAN's linear response with spin–orbit coupling."], "caution": "Some of these results are doubtful; see the notes after them.", "values": {"electron_phonon_coupling_lambda": 0.47, "lambda_by_the_element_that_moves": {"Na": 0.05, "Bi": 0.43}, "three_lowest_branches_share_of_lambda_percent": 93, "most_strongly_coupled_share_of_the_zone_that_gives_half_of_lambda_percent": 30, "superconducting_temperature_K": 0.37, "superconducting_temperature_at_other_mu_star_K": {"0.10": 0.68, "0.16": 0.17}, "superconducting_temperature_anisotropic_K": 0.78, "superconducting_temperature_by_mcmillans_formula_K": 0.41, "superconducting_temperature_by_allen_and_dynes_formula_K": 0.42, "superconducting_gap_meV": 0.056, "london_penetration_depth_nm": 43, "coherence_length_nm": 2600, "sommerfeld_coefficient_with_phonon_enhancement_mJ_per_K2_per_mol_of_formula_units": 2.2, "states_of_both_spins_at_fermi_level_per_eV_per_atom": 0.31, "plasma_energy_eV": 5.6, "root_mean_square_fermi_speed_1e6_m_per_s": 1.02, "coupling_weighted_logarithmic_mean_phonon_energy_meV": 6.6, "coupling_weighted_root_mean_square_phonon_energy_meV": 7.7, "lambda_times_mean_square_phonon_energy_meV2": 28, "phonon_energy_below_which_half_of_lambda_lies_meV": 6.6, "highest_phonon_energy_meV": 21}, "measured": ["The measured electron–phonon coupling is 0.62, by McMillan's formula from the critical temperature, on a sample quenched from the melt and annealed (Kushwaha et al., arXiv:1403.3869, 2014).", "The measured superconducting critical temperature is 2.15 K, by heat capacity, on a sample quenched from the melt and annealed (Kushwaha et al., arXiv:1403.3869, 2014).", "The coupling isn't measured directly. It is fitted to a tunnelling spectrum, or worked out from the critical temperature with an assumed Coulomb repulsion.", "Measured: electron–phonon coupling constant 0.62 (tetragonal, by McMillan's formula, heat capacity with McMillan formula).", "Measured: superconducting temperature 2.25 K (L1_0)."], "structure": {"cell": {"a": 3.388, "c": 4.833}, "sites": [["Na", "1a", 0, 0, 0], ["Bi", "1d", 0.5, 0.5, 0.5]], "relaxed_in": "r²SCAN+rVV10", "starting_structure": "a calculated one from the Materials Project"}, "ground_state": {"method": "r²SCAN+rVV10", "program": "dft", "energy_above_hull_meV_per_atom": 0, "magnetic_order": "none"}, "notes_on_the_results": {"notes": ["A separate calculation in r²SCAN, without spin–orbit coupling, found an imaginary harmonic phonon, of 3.5i meV. So the crystal may distort, or its softest phonons may depend much on the method or the meshes, and these values may be well off.", "The anisotropic transition temperature is from equations that let the gap vary over the Fermi surface, and follow the density of states away from the Fermi level. At a quarter of that temperature, the middle 90% of the states at the Fermi level have gaps of 0.024 to 0.145 meV, a spread of 135% of their mean. With a transition under 1 K, that spread is unsure, and isn't among the values.", "With an eighth of the points on the mesh for the Fermi surface, λ comes out within 1%, and the transition within 0.1 K. The full mesh's density of states is within 3% of the converged one. The phonons' own mesh wasn't refined.", "The remaining notes are on the crystal's structure and ground state.", "Learned potentials relaxed some other structures of this formula and put them higher, and DFT didn't calculate them, so one may still be lower."]}, "run_times": {"this_property": ["PBEsol single point (2 atoms, 150 k-points): 5 s on 4 vCPUs (Intel Xeon).", "PBEsol relaxation, 2 runs (2 atoms, 4 steps): 11 s (1,694 k-points) and 19 s (3,872 k-points) on 4 vCPUs (Intel Xeon).", "PBEsol+SOC DFPT electron–phonon coupling with its ground state, Boltzmann resistivity and Eliashberg equations (2 atoms, 864 k-points, 32-point q-mesh, 23,328-point fine k- and q-mesh): 4.1 min on 60 vCPUs (Intel Xeon).", "Together these used 4.1 vCPU-hours."]}}